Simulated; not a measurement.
{"formula": "TcOF4", "space_group": "P6_3/m", "property": "band gap", "method": {"name": "HSE06, without phonons or spin–orbit coupling", "program": "dft", "known_error": "In our one test on a magnet of a 4d or 5d metal HSE06's gap was about 2 eV wider than the measured one, and in 44 magnetic insulators of 3d metals it missed by 0.7 eV on average."}, "notes": ["Excitations within a partly filled d shell can absorb light far below this gap.", "An atomic sphere holds only a third to three quarters of a 4d or 5d ion's spin.", "The remaining notes are on the crystal's structure and ground state.", "A real form can lie above another if it is made at high pressure or temperature. DFT can also misrank two forms, as r²SCAN puts rutile above anatase, and hcp Co above bcc.", "Another structure of this formula may hold other molecules, as an isomer does, and then isn't a form of the same compound.", "r²SCAN+rVV10 can choose the wrong magnetic order, or give one to a crystal that really has none."], "caution": "The crystal's structure or ground state is in some doubt; see the notes after the results.", "values": {"band_gap_eV": 3.45, "gap_type": "direct", "valence_top_at": "K", "conduction_bottom_at": "K", "least_direct_gap_eV": 3.45, "sizes_of_the_largest_moments_within_atomic_spheres_μB": {"Tc": 0.45}}, "structure": {"cell": {"a": 8.88, "c": 7.802}, "sites": [["Tc", "6h", 0.0577, 0.3976, 0.25], ["O", "6h", 0.4752, 0.1493, 0.25], ["F", "6h", 0.0767, 0.2022, 0.25], ["F", "6h", 0.1501, 0.6431, 0.25], ["F", "12i", 0.1128, 0.4205, 0.0191]], "relaxed_in": "r²SCAN+rVV10", "starting_structure": "a measured one from the Crystallography Open Database"}, "ground_state": {"method": "r²SCAN+rVV10", "program": "dft", "energy_above_hull_meV_per_atom": 13, "band_gap_eV": 1.79, "magnetic_order": "antiferromagnetic", "kind_of_order_is_decided_in_this_method": false}, "notes_on_the_results": {"notes": ["The conduction bands are as low at H, to within 0.01 eV.", "The remaining notes are on the crystal's structure and ground state.", "The crystal lies 13 meV per atom above another structure of this formula, one built by analogy with a form of ReOF₄, in space group C2/c.", "The magnetic order is undecided, since the lowest states are too close to rank with confidence."]}, "run_times": {"this_property": ["HSE06 single point with band energies (36 atoms, 3×3×3 k-mesh, bands at 4 k-points, spin-polarised): 92 s on 32 vCPUs (Intel Xeon)."]}}